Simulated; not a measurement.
{"formula": "Nb7As4", "space_group": "C2/m", "property": "Bader charges", "method": {"name": "r²SCAN, with Bader's analysis of the density", "program": "our DFT code", "known_error": "In our tests on over 100 crystals, our DFT code's and VASP's mean charges of an element differed by 0.01 e in the median, and by about 0.3 e at most, in perchlorates, where our DFT code's match a calculation with all the electrons."}, "notes": ["Sites are numbered by element in the order of the structure's list, and are given only where an element's atoms differ by 0.05 e or more.", "A Bader charge is not an oxidation state: in a salt it's usually smaller, and in an alloy it also counts how the atoms share the space.", "Our own script averages the atoms' charges, and gives any maximum of the density on a bond between two like atoms of a non-metal or metalloid to those atoms.", "Electrons between the atoms, as in an electride, count as an atom's unless the density has a maximum there."], "structure": {"cell": {"a": 15.432, "b": 3.534, "c": 14.225, "beta": 104.82}, "sites": [["Nb", "2a", 0, 0, 0], ["Nb", "2d", 0, 0.5, 0.5], ["Nb", "4i", 0.0001, 0, 0.6616], ["Nb", "4i", 0.1789, 0, 0.5453], ["Nb", "4i", 0.1952, 0, 0.309], ["Nb", "4i", 0.2111, 0, 0.799], ["Nb", "4i", 0.334, 0, 0.0292], ["Nb", "4i", 0.4302, 0, 0.8267], ["As", "4i", 0.0637, 0, 0.848], ["As", "4i", 0.1736, 0, 0.1096], ["As", "4i", 0.3712, 0, 0.334], ["As", "4i", 0.3708, 0, 0.5984]], "relaxed_in": "r²SCAN", "starting_structure": "a calculated one from the Materials Project"}, "values": {"mean_charges_e": {"Nb": 0.8, "As": -1.4}, "charges_of_unlike_sites_e": {"Nb1": 0.7, "Nb2": 0.65, "Nb3": 0.86, "Nb4": 0.89, "Nb5": 0.61, "Nb6": 0.89, "Nb7": 0.86, "Nb8": 0.81, "As1": -1.3, "As2": -1.48, "As3": -1.36, "As4": -1.45}, "mean_basin_volumes_Å3": {"Nb": 15.7, "As": 19.5}}, "ground_state": {"method": "r²SCAN", "program": "our DFT code", "energy_above_hull_meV_per_atom": 8, "magnetic_order": "none"}, "run_times": {"this_property": ["Our DFT code, r²SCAN single point with Bader charges (22 atoms, 300 k-points): 45 s on 16 vCPUs (AMD EPYC)."]}}